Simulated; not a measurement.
{"material": "amorphous SiO₂/largely crystalline HfO₂ with an oxide layer of 50% La and 50% Mg", "family": "dipole layers between amorphous silica and largely crystalline hafnia", "design": {"dopant": "La", "codopant": "Mg", "share": 50}, "added_cations_1e14_per_cm2": {"La": 3.63, "Mg": 3.63}, "method": "Learned potentials made this structure. NEP89 quenched the two films, and PET-MAD relaxed them, and then, with every mass set to 25 u, melted the middle of the stack at 5000 K, held it at 3200 K for 4.5 ps, cooled it to 1400 K in 9 ps and then to 100 K, and relaxed it. r²SCAN at 500 eV (PAW, Γ point, dipole correction) then relaxed it for up to 12 steps, towards 0.12 eV/Å. Atoms tagged 0 stayed where the potentials put them, and those tagged 2 moved as one body. The undoped stacks' and crystalline oxides' values were calculated beforehand in the DFT code, with the same PAW files. A threshold shift is the vacuum step of a blank, which is the same stack with a layer of HfO₂, less this stack's.", "check_against_measurements": "This method missed its check: for six elements, differences between mean shifts were 0.32 V off, where 0.25 was allowed and predicting no change gives 0.44. That supports a large change's direction, and not its size. The other quantities are unchecked.", "limits": "There is no silicon channel, gate metal or fixed charge, and the layer was put at the interface by hand. The potentials have no explicit long-range electrostatics. PET-MAD's energies favour large dipoles more than r²SCAN's do, so it probably exaggerates differences between layers. The slab's free faces can set its gap. The melt's height is fixed by an assumed volume for each oxide, which the added thickness mostly repeats.", "note": "This is one small glass. Its step scatters from glass to glass by 0.6 to 1.2 V, depending on the layer, so only the mean of many is a prediction. A state's shares are as the DFT code divides it among the atoms, and another division would give other shares.", "zero_of_the_shifts": "The blank only adds HfO₂ to HfO₂, which should shift nothing, yet its vacuum step lies 0.26 ± 0.05 V from that of the stack with no layer, for an unknown cause. So the zero of these shifts is unsure by about that much, and those from the blank were mostly more negative than the measured ones.", "threshold_shift_of_all_cells_V": {"mean": -0.512, "standard_error": 0.077, "cells": 128, "mean_from_the_stack_with_no_layer": -0.247}, "r2SCAN": {"vacuum_step_hafnia_less_silica_eV": -1.712, "slab_gap_eV": 4.159, "highest_filled_state_shares": {"O": 0.94, "Si": 0.04, "Hf": 0.0, "La": 0.0, "Mg": 0.01}, "lowest_empty_state_shares": {"O": 0.45, "Si": 0.01, "Hf": 0.39, "La": 0.12, "Mg": 0.02}, "threshold_shift_V": 0.032, "largest_force_left_eV_per_angstrom": 0.074, "dopants": {"La": {"effective_coordination_number": 5.08, "oxygen_bond_angstrom": 2.416, "share_of_its_oxygens_on_Si": 0.58, "share_of_its_oxygens_on_Hf": 0.58}, "Mg": {"effective_coordination_number": 4.11, "oxygen_bond_angstrom": 1.996, "share_of_its_oxygens_on_Si": 0.47, "share_of_its_oxygens_on_Hf": 0.59}}, "Si_O_Si_bridges": 40, "oxygens_on_one_Si": 16, "O_O_bonds": 0}, "structure_from_the_learned_potentials": {"cell_angstrom": [10.5, 10.5, 29.0], "elements": "O O Si O O Si O Si Si O O O Si O O O O O O O O O O Si O O O O O Si Si O Si Si O O O O Si O O O O Si Si O Si Si Si O O Si Si O Si O O O Si O O O Si O Si O O Si O O O Si O O Hf O O O Hf O Hf O O O O O O Hf O O Hf O O O O O Hf O Hf O Hf O Hf O Hf Hf O Hf Hf Hf O Hf O O Hf O O Hf O Hf O Hf O O O O O O O O Hf Hf O Hf O O O O Hf O Hf O O O O O La Mg O Mg O O Mg La La O O La Mg O O O", "tags": "101110010000011110111100011001100101111000100010100000101101001000011010121221211211122112111121122211222212222121212122112212211112111222211212111111111111111111", "positions_angstrom": [[6.751, 7.861, 11.578], [4.267, 9.809, 8.872], [2.706, 1.346, 11.997], [0.027, 5.594, 14.531], [9.854, 0.858, 12.416], [1.011, 0.326, 6.825], [6.202, 9.382, 6.952], [9.238, 9.875, 12.492], [4.406, 6.244, 7.293], [1.91, 1.123, 5.723], [3.037, 5.492, 7.684], [6.726, 3.792, 5.264], [10.164, 8.204, 6.712], [1.158, 6.516, 9.978], [10.322, 8.729, 12.778], [2.714, 10.44, 13.074], [9.919, 3.033, 13.913], [7.624, 4.59, 7.682], [2.227, 8.955, 10.466], [7.929, 9.955, 13.486], [4.111, 1.977, 12.456], [2.852, 0.905, 10.441], [8.337, 10.475, 7.942], [10.288, 6.881, 9.253], [7.386, 8.302, 8.991], [1.827, 4.005, 9.427], [8.491, 9.606, 11.01], [5.408, 3.419, 7.546], [9.9, 5.67, 8.248], [3.529, 0.043, 14.581], [6.637, 6.76, 12.867], [10.489, 1.35, 7.53], [3.357, 1.663, 6.25], [1.644, 5.093, 10.639], [8.288, 2.269, 6.61], [0.596, 4.791, 11.793], [3.138, 5.388, 11.229], [3.298, 4.856, 13.86], [7.953, 8.163, 10.493], [9.252, 4.658, 5.76], [2.946, 2.609, 7.531], [0.332, 9.541, 6.099], [2.737, 7.236, 13.206], [2.288, 4.052, 7.859], [7.985, 3.82, 6.292], [8.599, 2.178, 9.246], [7.84, 2.746, 10.55], [4.647, 9.438, 7.331], [2.724, 10.061, 9.47], [0.233, 6.815, 6.077], [1.908, 10.267, 8.049], [6.268, 4.406, 8.535], [8.918, 1.454, 7.848], [4.84, 5.424, 5.928], [10.244, 2.439, 12.428], [10.433, 8.205, 8.326], [5.203, 6.024, 12.621], [6.753, 3.884, 9.998], [7.622, 9.087, 7.605], [9.153, 7.058, 10.445], [4.16, 0.255, 6.478], [5.475, 5.844, 8.502], [10.228, 4.105, 15.078], [4.175, 7.852, 7.084], [10.364, 5.351, 6.715], [8.543, 8.26, 6.552], [1.026, 4.237, 6.858], [3.571, 5.963, 12.671], [5.15, 0.124, 14.345], [4.233, 2.712, 5.334], [6.944, 1.69, 11.368], [5.255, 3.833, 5.949], [8.43, 5.614, 19.031], [6.664, 0.801, 23.676], [9.504, 0.889, 18.126], [6.667, 4.3, 23.686], [1.413, 0.799, 23.676], [0.297, 0.728, 20.008], [2.708, 9.541, 23.307], [6.462, 7.508, 14.329], [6.596, 6.183, 19.642], [9.434, 2.548, 21.917], [2.95, 2.56, 18.641], [2.181, 7.818, 18.212], [6.4, 4.351, 15.472], [9.106, 7.8, 23.728], [6.712, 6.047, 21.724], [3.847, 8.67, 17.35], [5.803, 5.603, 17.913], [6.709, 9.55, 21.719], [1.504, 6.217, 19.522], [9.469, 9.382, 17.626], [5.328, 7.759, 20.072], [7.886, 7.257, 16.716], [6.713, 2.557, 21.722], [1.382, 2.259, 12.217], [9.744, 4.304, 18.25], [1.461, 6.045, 21.724], [2.711, 2.544, 23.31], [6.665, 7.802, 23.677], [6.329, 9.531, 19.544], [5.713, 4.205, 20.065], [7.96, 9.547, 23.302], [4.181, 9.543, 21.917], [0.047, 0.798, 22.202], [7.961, 2.546, 23.306], [1.202, 0.335, 17.586], [7.961, 6.047, 23.309], [2.71, 6.042, 23.312], [0.046, 7.797, 22.203], [3.854, 7.794, 23.734], [6.733, 2.264, 19.613], [3.859, 4.293, 23.736], [7.757, 8.004, 19.515], [5.295, 7.795, 22.206], [0.257, 7.897, 19.944], [4.183, 6.045, 21.923], [2.04, 2.174, 16.914], [1.413, 7.794, 23.679], [0.05, 4.298, 22.207], [0.323, 2.58, 18.018], [9.211, 7.532, 18.255], [9.105, 0.795, 23.728], [9.432, 9.549, 21.911], [3.57, 3.911, 16.45], [3.853, 0.789, 23.73], [1.463, 2.554, 21.723], [4.35, 6.968, 16.275], [1.122, 3.679, 15.825], [7.833, 0.447, 19.288], [1.519, 9.648, 19.266], [5.3, 4.297, 22.21], [0.259, 6.064, 17.835], [4.382, 4.027, 18.269], [5.868, 2.626, 17.845], [4.186, 2.547, 21.923], [1.459, 9.545, 21.72], [9.109, 4.296, 23.73], [5.295, 0.795, 22.204], [8.33, 1.151, 16.491], [6.252, 6.252, 16.006], [1.416, 4.297, 23.685], [9.102, 4.091, 16.273], [9.433, 6.047, 21.92], [3.065, 1.452, 15.271], [3.144, 9.389, 15.64], [5.94, 10.475, 12.106], [9.793, 5.905, 12.667], [5.452, 0.793, 20.128], [1.742, 8.665, 12.284], [0.442, 4.406, 19.973], [7.906, 5.84, 12.847], [7.456, 2.978, 16.61], [2.226, 5.937, 15.594], [4.662, 3.156, 14.42], [8.416, 2.839, 18.672], [5.796, 9.27, 17.575], [7.497, 9.585, 15.741], [1.349, 2.524, 19.797], [3.168, 5.364, 19.113], [3.404, 9.89, 18.96], [9.117, 3.169, 11.477]]}, "structure_after_r2SCAN": {"cell_angstrom": [10.5, 10.5, 29.0], "elements": "O O Si O O Si O Si Si O O O Si O O O O O O O O O O Si O O O O O Si Si O Si Si O O O O Si O O O O Si Si O Si Si Si O O Si Si O Si O O O Si O O O Si O Si O O Si O O O Si O O Hf O O O Hf O Hf O O O O O O Hf O O Hf O O O O O Hf O Hf O Hf O Hf O Hf Hf O Hf Hf Hf O Hf O O Hf O O Hf O Hf O Hf O O O O O O O O Hf Hf O Hf O O O O Hf O Hf O O O O O La Mg O Mg O O Mg La La O O La Mg O O O", "tags": "101110010000011110111100011001100101111000100010100000101101001000011010121221211211122112111121122211222212222121212122112212211112111222211212111111111111111111", "positions_angstrom": [[6.771, 7.991, 11.514], [4.267, 9.809, 8.872], [2.699, 1.399, 11.885], [-0.013, 5.722, 14.372], [9.929, 0.929, 12.297], [1.011, 0.326, 6.825], [6.202, 9.382, 6.952], [9.276, 9.965, 12.385], [4.406, 6.244, 7.293], [1.91, 1.123, 5.723], [3.037, 5.492, 7.684], [6.726, 3.792, 5.264], [10.164, 8.204, 6.712], [1.177, 6.54, 9.935], [10.315, 8.785, 12.718], [2.693, 10.5, 12.947], [9.919, 3.084, 13.82], [7.624, 4.59, 7.682], [2.259, 8.949, 10.445], [7.945, 10.051, 13.336], [4.13, 2.001, 12.289], [2.776, 0.941, 10.341], [8.337, 10.475, 7.942], [10.288, 6.881, 9.253], [7.386, 8.302, 8.991], [1.81, 3.999, 9.416], [8.587, 9.665, 10.889], [5.408, 3.419, 7.546], [9.9, 5.67, 8.248], [3.51, 0.101, 14.436], [6.639, 6.871, 12.762], [10.489, 1.35, 7.53], [3.357, 1.663, 6.25], [1.662, 5.121, 10.593], [8.288, 2.269, 6.61], [0.63, 4.855, 11.769], [3.176, 5.43, 11.106], [3.341, 4.91, 13.707], [8.004, 8.222, 10.46], [9.252, 4.658, 5.76], [2.946, 2.609, 7.531], [0.332, 9.541, 6.099], [2.756, 7.282, 13.096], [2.288, 4.052, 7.859], [7.985, 3.82, 6.292], [8.599, 2.178, 9.246], [7.866, 2.796, 10.535], [4.647, 9.438, 7.331], [2.72, 10.06, 9.447], [0.233, 6.815, 6.077], [1.908, 10.267, 8.049], [6.268, 4.406, 8.535], [8.918, 1.454, 7.848], [4.84, 5.424, 5.928], [10.284, 2.524, 12.337], [10.433, 8.205, 8.326], [5.225, 6.131, 12.469], [6.755, 3.907, 9.997], [7.622, 9.087, 7.605], [9.171, 7.075, 10.457], [4.16, 0.255, 6.478], [5.475, 5.844, 8.502], [10.201, 4.233, 14.912], [4.175, 7.852, 7.084], [10.364, 5.351, 6.715], [8.543, 8.26, 6.552], [1.026, 4.237, 6.858], [3.603, 6.023, 12.538], [5.128, 0.174, 14.199], [4.233, 2.712, 5.334], [6.996, 1.76, 11.4], [5.255, 3.833, 5.949], [8.414, 5.708, 18.849], [6.626, 0.884, 23.428], [9.482, 0.988, 17.885], [6.629, 4.384, 23.437], [1.374, 0.882, 23.428], [0.257, 0.817, 19.766], [2.67, 9.625, 23.059], [6.422, 7.643, 14.192], [6.57, 6.271, 19.409], [9.396, 2.632, 21.668], [2.922, 2.649, 18.432], [2.132, 7.887, 17.956], [6.393, 4.432, 15.247], [9.067, 7.884, 23.48], [6.674, 6.131, 21.476], [3.837, 8.724, 17.161], [5.811, 5.652, 17.689], [6.67, 9.634, 21.47], [1.476, 6.295, 19.287], [9.474, 9.464, 17.44], [5.286, 7.846, 19.812], [7.875, 7.333, 16.52], [6.675, 2.641, 21.474], [1.422, 2.358, 12.146], [9.703, 4.391, 18.047], [1.422, 6.128, 21.476], [2.672, 2.628, 23.062], [6.626, 7.885, 23.429], [6.32, 9.62, 19.312], [5.662, 4.281, 19.83], [7.922, 9.631, 23.054], [4.142, 9.627, 21.668], [0.008, 0.882, 21.954], [7.923, 2.63, 23.058], [1.155, 0.444, 17.323], [7.923, 6.131, 23.061], [2.671, 6.126, 23.063], [0.008, 7.881, 21.955], [3.816, 7.878, 23.486], [6.691, 2.34, 19.367], [3.82, 4.376, 23.488], [7.724, 8.087, 19.29], [5.256, 7.878, 21.958], [0.219, 7.967, 19.711], [4.145, 6.129, 21.675], [2.012, 2.299, 16.696], [1.374, 7.878, 23.431], [0.011, 4.382, 21.958], [0.292, 2.676, 17.795], [9.194, 7.609, 18.052], [9.067, 0.879, 23.479], [9.394, 9.632, 21.662], [3.549, 3.969, 16.239], [3.815, 0.873, 23.481], [1.425, 2.638, 21.475], [4.349, 7.028, 16.101], [1.1, 3.835, 15.663], [7.796, 0.537, 19.04], [1.448, 9.728, 18.975], [5.262, 4.381, 21.962], [0.232, 6.138, 17.608], [4.351, 4.097, 18.044], [5.837, 2.699, 17.599], [4.147, 2.631, 21.674], [1.421, 9.629, 21.472], [9.07, 4.379, 23.482], [5.256, 0.879, 21.956], [8.32, 1.244, 16.262], [6.254, 6.315, 15.813], [1.378, 4.381, 23.436], [9.059, 4.212, 16.084], [9.395, 6.131, 21.672], [3.05, 1.514, 15.104], [3.108, 9.43, 15.458], [5.922, 10.52, 11.968], [9.798, 6.056, 12.517], [5.412, 0.872, 19.88], [1.729, 8.716, 12.242], [0.42, 4.486, 19.745], [7.916, 5.968, 12.765], [7.447, 3.058, 16.39], [2.208, 6.056, 15.393], [4.687, 3.19, 14.239], [8.378, 2.926, 18.444], [5.77, 9.365, 17.356], [7.487, 9.65, 15.575], [1.314, 2.597, 19.562], [3.135, 5.47, 18.828], [3.331, 9.974, 18.721], [9.156, 3.266, 11.403]]}, "run_times": ["melt and quench of 2 cells with the learned potential PET-MAD, 64 runs (162 atoms): 2,331 to 4,431 s each on 4 vCPUs (AMD EPYC, Intel Xeon).", "r²SCAN relaxation, 128 runs (162 atoms): 132 to 919 s each on 16 vCPUs (AMD EPYC, Intel Xeon).", "HSE06 single point, 4 runs (162 atoms): 407 to 680 s each on 16 vCPUs (AMD EPYC, Intel Xeon)."]}